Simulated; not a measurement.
{"title": "In(CH₃)₃(g) + NH₂* → NH(In(CH₃)₂)* + CH₄(g), at a surface Al atom on otherwise H-covered AlN(0001)", "sort": "exchange with a surface group", "process": "epitaxy on AlN from the vapour, or its doping, pretreatment or contamination", "equation": "In(CH₃)₃(g) + NH₂* → NH(In(CH₃)₂)* + CH₄(g)", "surface": "H-covered AlN(0001): the face that ends in Al. Three top atoms in four bear H, except at the reacting site. The site is two neighbouring top atoms (Al and Al), of which the first bears NH₂ and the second H. The step takes place at the first of those two atoms. In the equation, * marks a group on the surface.", "molecules": ["trimethylindium"], "series": [{"series": "exchange with a surface group, as the crystal changes (reaction: In(CH₃)₃(g) + NH₂* → NH(In(CH₃)₂)* + CH₄(g); face: (0001); cover of the other sites: H; other atom's group: H)", "what_changes": "the crystal", "here": "AlN, at a surface Al atom, with one top atom in four uncovered"}, {"series": "exchange with a surface group, as the reaction changes (crystal: AlN; face: (0001); cover of the other sites: H; other atom's group: H; at a surface Al atom, with one top atom in four uncovered)", "what_changes": "the reaction", "here": "In(CH₃)₃(g) + NH₂* → NH(In(CH₃)₂)* + CH₄(g)"}], "method": {"slab": "The slab has 8 atomic layers, and was built at the bulk's r²SCAN+rVV10 lattice constants. Its lowest two layers are held, as is the underside's ending of H on three dangling bonds in four and BF₃ on the fourth. The top's reconstruction and cover were chosen, and weren't tested against others. For this record DFT relaxed all but the 45 held atoms of the slab's 128 (Al₄₈B₃N₄₉H₁₉F₉), in a periodic cell of 10.75 by 10.75 Å at 120° (1.00 nm²) that is 27.5 Å high.", "dft": "Plane-wave PAW DFT in our DFT code, with a cutoff of 570 eV (around which the plane waves fade out), a 2×2 mesh of k-points shifted from Γ by 0.5 and 0.5 of a step, Gaussian smearing of 0.02 eV and a dipole correction. Each gas is one molecule in a box, at the same cutoff. Structures were converged on r²SCAN+rVV10's own forces, to 0.03 eV/Å unless a doubt says otherwise, by our optimiser, in which a learned potential only chooses the next point. Each energy is then a single point with a search for lower electronic states, magnetic ones included. The values in HSE06-D3(BJ), rev-vdW-DF2, RPBE and ωB97M-V are such single points on r²SCAN+rVV10's structures, and not those methods' own minima or saddles. RPBE has no dispersion term, so can put a state that dispersion binds, as it does a large adsorbed molecule, far too high.", "search": "Paths were searched with the potential PET-MAD (PET-MAD-S 1.6, learned from r²SCAN without spin), with D3(BJ) added. From 2 choices of reacting atoms it relaxed 317 poses with the bonds half made, tried to climb from 44 of them to saddles, and drove the bonds from 30 other starts, and found 43 paths, repeats included. 4 of the lowest paths were then tried in DFT. The record gives one that runs downhill from the gas if there is one, and otherwise the lowest, preferring those without side reactions. Each saddle has a negative curvature in DFT, and was followed down on both sides. A lower path, or another reaction altogether, may exist. Any barrier between the gas and the path's start wasn't searched for in DFT.", "zero_point_terms": "They are harmonic, from the vibrations of 18 atoms at and around the reacting bonds, with all the others held. Each is for r²SCAN+rVV10's own states, and needn't suit a method whose value is between others.", "warnings": "The optimiser's points go through the program's interface for dynamics, which can warn of a trajectory's energy whenever the search jumps to an unrelated structure. A real change of electronic state at a given structure shows against its single point, and is then listed as a doubt."}, "known_errors": ["This sort of step hasn't been checked against measurements. Where 17 of our saddles' energies from the gas were set against experiments, mostly for small molecules on silicon and metals, r²SCAN+rVV10 was off by 0.38 eV on average (70% of their mean size), and too low in 16. On the same structures the error was 0.30 eV (55%) in rev-vdW-DF2, 0.28 eV (51%) in RPBE.", "In 94 random steps of this kind, a second search with two to four times the tries found a path more than 0.1 eV lower, or one with no barrier, in 6, where barriers averaged 1.0 eV. Six slower ones hadn't ended, and neither search can find a mechanism that wasn't among its routes.", "On our structures, mostly of non-metals, VASP's single points repeated 133 of r²SCAN+rVV10's barriers to 0.008 eV on average (1% of their mean size), and 159 reaction energies to 0.012 eV (1%). A finer k-mesh moved such values by under 0.01 eV on average (under 1%), and by 0.17 eV at most.", "Energies are electronic ones, extrapolated to no smearing, with no zero-point, thermal or entropy terms and no spin–orbit coupling. They hold for this slab and coverage, and the slab's size wasn't varied for this case."], "doubts": ["Some of these results are doubtful; see the notes after them."], "reacting_bonds": {"site_and_mechanism": "the two bonds swap partners", "bonds_to_form": ["In129–N126", "C130–H127"], "bonds_to_break": ["In129–C130", "N126–H127"]}, "outcome": "Two saddles were found on the path.", "values": [{"quantity": "barrier, with further reactions", "definition": "The energy of saddle 1 less that of the path's start. It's the path's largest rise from a minimum to a later saddle. It isn't that of the equation as written, since other bonds have changed too (in the path's start, Al5–C138 and H121–In129 formed, and In129–C138 parted).", "eV": {"r²SCAN+rVV10": 2.22, "HSE06-D3(BJ)": 2.25, "rev-vdW-DF2": 2.08, "RPBE": 1.99, "ωB97M-V": 2.4}, "agreement": "The slab's 4 methods with dispersion span 0.32 eV, or 14% of r²SCAN+rVV10's value.", "zero_point_term_to_add_eV": {"r²SCAN+rVV10": -0.15}}, {"quantity": "saddle's energy from the gas"}, {"quantity": "reverse barrier, with further reactions", "definition": "The energy of saddle 1 less that of the path's end. It's the largest such rise on the way back from the path's end. It isn't that of the equation as written, since other bonds have changed too (in the path's end, Al5–C138, H119–In129 and H121–In129 formed, and In129–C138 parted).", "eV": {"r²SCAN+rVV10": 2.57, "HSE06-D3(BJ)": 2.62, "rev-vdW-DF2": 2.43, "RPBE": 2.41, "ωB97M-V": 2.74}, "agreement": "The slab's 4 methods with dispersion span 0.31 eV, or 12% of r²SCAN+rVV10's value.", "zero_point_term_to_add_eV": {"r²SCAN+rVV10": -0.13}}, {"quantity": "reaction energy, with further reactions", "definition": "The energy of the products apart less that of the reactants apart. It's negative where the step releases energy. The surface after was relaxed from this path's end, and may not be in its lowest form. It isn't that of the equation as written, since other bonds have changed too (in the surface after the step, Al5–C138, H119–In129 and H121–In129 formed, and In129–C138 parted).", "eV": {"r²SCAN+rVV10": -2.24, "HSE06-D3(BJ)": -2.32, "rev-vdW-DF2": -2.0, "RPBE": -1.29, "ωB97M-V": -2.14}, "agreement": "The slab's 4 methods with dispersion agree on the sign, and span 0.32 eV, or 14% of r²SCAN+rVV10's value. RPBE, without dispersion, has the same sign as r²SCAN+rVV10.", "zero_point_term_to_add_eV": {"r²SCAN+rVV10": 0.01}}, {"quantity": "reaction energy to the lowest product found", "definition": "The same equation's energy, to the lowest product of a separate search over sites and conformers, which a learned potential proposed and DFT relaxed. No path to that product was calculated. This case's series take this value. In it N126 is bonded to H128, Al6, Al10 and In129; In129 is bonded to H121, C134, C138 and N126.", "eV": {"r²SCAN+rVV10": -1.47, "HSE06-D3(BJ)": -1.55, "rev-vdW-DF2": -1.34, "RPBE": -0.83, "ωB97M-V": -1.41}, "agreement": "The slab's 4 methods with dispersion agree on the sign, and span 0.21 eV, or 14% of r²SCAN+rVV10's value. RPBE, without dispersion, has the same sign as r²SCAN+rVV10."}, {"quantity": "reaction energy before anything leaves, with further reactions", "definition": "The energy of the path's end less that of the reactants apart. It isn't that of the equation as written, since other bonds have changed too (in the path's end, Al5–C138, H119–In129 and H121–In129 formed, and In129–C138 parted).", "eV": {"r²SCAN+rVV10": -2.41, "HSE06-D3(BJ)": -2.52, "rev-vdW-DF2": -2.15, "RPBE": -1.19, "ωB97M-V": -2.34}, "agreement": "The slab's 4 methods with dispersion agree on the sign, and span 0.37 eV, or 15% of r²SCAN+rVV10's value. RPBE, without dispersion, has the same sign as r²SCAN+rVV10.", "zero_point_term_to_add_eV": {"r²SCAN+rVV10": 0.04}}, {"quantity": "desorption energy of what leaves, with further reactions", "definition": "The energy of the products apart less that of the path's end. It includes the surface's relaxation afterwards, and no barrier to it was searched for. It isn't that of the equation as written, since other bonds have changed too (in the surface after the step, Al5–C138, H119–In129 and H121–In129 formed, and In129–C138 parted; in the path's end, Al5–C138, H119–In129 and H121–In129 formed, and In129–C138 parted).", "eV": {"r²SCAN+rVV10": 0.18, "HSE06-D3(BJ)": 0.19, "rev-vdW-DF2": 0.15, "RPBE": -0.1, "ωB97M-V": 0.2}, "agreement": "The slab's 4 methods with dispersion agree on the sign, and span 0.05 eV, or 28% of r²SCAN+rVV10's value. RPBE, without dispersion, has the opposite sign to r²SCAN+rVV10.", "zero_point_term_to_add_eV": {"r²SCAN+rVV10": -0.03}}], "rate_constants": {"about": "log₁₀ of rates in s⁻¹ over one saddle at one site, by harmonic transition-state theory. Each takes its method's energies, and r²SCAN+rVV10's quantum vibrations of the atoms that the zero-point terms cover, with those under 50 cm⁻¹ raised to that. The spread is that of the methods with dispersion. It isn't the whole error, since tunnelling, other paths, anharmonic motion and the other atoms' entropy are left out. None is given where a barrier is too low for the theory, or from a molecule that the method binds by under 3kT. They haven't been checked against measurements, and aren't rates of growth or etching.", "tables": [{"of": "From the gas over saddle 1. It's for a free site and an ideal gas at 1 Torr, and holds while adsorbed molecules mostly desorb again. None is given where they would mostly fill the site.", "rates": [{"celsius": 1100, "log10_per_second": {"r²SCAN+rVV10": -0.2, "HSE06-D3(BJ)": 0.1, "rev-vdW-DF2": -0.6, "RPBE": -4.1, "ωB97M-V": -1.1}, "spread_in_decades": 1.2}, {"celsius": 1350, "log10_per_second": {"r²SCAN+rVV10": 0.0, "HSE06-D3(BJ)": 0.2, "rev-vdW-DF2": -0.3, "RPBE": -3.3, "ωB97M-V": -0.7}, "spread_in_decades": 0.9}, {"celsius": 1600, "log10_per_second": {"r²SCAN+rVV10": 0.2, "HSE06-D3(BJ)": 0.4, "rev-vdW-DF2": -0.1, "RPBE": -2.7, "ωB97M-V": -0.5}, "spread_in_decades": 0.9}]}]}, "states": {"about": "All of these are r²SCAN+rVV10's, unless a key names another method. An atom's number is its place in the cell, and a bonded neighbour is any atom within about 1.3 times the sum of the covalent radii, which at a saddle can be a mere contact. Energies count from the surface before the step, with any arriving gas far away. An imaginary wavenumber is from DFT's curvature along a direction that the optimiser's model gave, so its size is a lower limit. Stiff vibrations are the harmonic ones above 1300 cm⁻¹, of the atoms around the reacting bonds alone. A slab's gap and edges are those of the whole thin slab at its k-points, surface states and underside included, so they aren't the material's own. Those points omit Γ, so they can overstate even the slab's gap, and serve only to compare states. Where a molecule has no bound empty level, its LUMO is a state of its box. The dipole is the whole cell's, and is positive where its positive end is on top.", "in_order": [{"state": "the surface before the step", "is": "a minimum", "lengths_Å": {"N126–H127": 1.02}, "stiff_vibrations_per_cm": [1553, 3384, 3486], "bonded_neighbours_Å": {"N126": "H128 1.02, H127 1.02, Al6 2.00, Al10 2.02", "H127": "N126 1.02"}, "bader_charges_e": {"N126": -1.65, "H127": 0.41}, "gap_eV": {"r²SCAN+rVV10": 4.24, "HSE06-D3(BJ)": 5.02}, "band_edges_from_the_vacuum_eV": {"r²SCAN+rVV10": {"highest_filled": -7.56, "lowest_empty": -3.32}, "HSE06-D3(BJ)": {"highest_filled": -8.07, "lowest_empty": -3.04}}, "dipole_e_Å": 0.08}, {"state": "the arriving gas", "is": "a molecule of InC₃H₉", "lengths_Å": {"In129–C130": 2.17}, "bonded_neighbours_Å": {"In129": "C130 2.17, C134 2.17, C138 2.17", "C130": "H132 1.09, H133 1.09, H131 1.09, In129 2.17"}, "bader_charges_e": {"In129": 1.23, "C130": -0.38}, "homo_lumo_gap_eV": {"r²SCAN+rVV10": 4.76, "HSE06-D3(BJ)": 5.4}}, {"state": "the path's start", "is": "a minimum", "energy_eV": -2.05, "lengths_Å": {"In129–N126": 4.03, "C130–H127": 4.49, "In129–C130": 2.14, "N126–H127": 1.02}, "bonded_neighbours_Å": {"N126": "H127 1.02, H128 1.02, Al6 2.02, Al10 2.04", "H127": "N126 1.02", "In129": "H121 1.97, C130 2.14, C134 2.15, C138 2.71", "C130": "H131 1.09, H132 1.09, H133 1.09, In129 2.14"}, "bader_charges_e": {"N126": -1.62, "H127": 0.37, "In129": 1.28, "C130": -0.37, "sum over the atoms from the gas": -0.09}, "gap_eV": {"r²SCAN+rVV10": 4.32, "HSE06-D3(BJ)": 5.12}, "dipole_e_Å": 0.83, "other_bonds_since_the_reactants": "Al5–C138 and H121–In129 formed, and In129–C138 parted"}, {"state": "saddle 1", "is": "a saddle", "energy_eV": 0.16, "lengths_Å": {"In129–N126": 3.3, "C130–H127": 1.41, "In129–C130": 2.42, "N126–H127": 1.35}, "angles_deg": {"C130–In129–N126": 54, "H127–N126–In129": 35, "In129–C130–H127": 69, "N126–H127–C130": 158}, "imaginary_wavenumber_per_cm": 1296, "bonded_neighbours_Å": {"N126": "H128 1.02, H127 1.35, Al10 1.94, Al6 1.94", "H127": "N126 1.35", "In129": "H121 2.07, C138 2.15, C134 2.16, C130 2.42", "C130": "H132 1.09, H131 1.09, H133 1.10, In129 2.42"}, "bader_charges_e": {"N126": -1.82, "H127": 0.37, "In129": 1.32, "C130": -0.42}, "gap_eV": {"r²SCAN+rVV10": 3.07, "HSE06-D3(BJ)": 3.86}, "dipole_e_Å": 0.37, "other_bonds_since_the_reactants": "H121–In129 formed"}, {"state": "intermediate 1", "is": "a minimum", "energy_eV": -1.38, "lengths_Å": {"In129–N126": 4.02, "C130–H127": 1.09, "In129–C130": 4.14, "N126–H127": 2.78}, "other_bonds_since_the_reactants": "Al5–C138, H119–In129 and H121–In129 formed"}, {"state": "saddle 2", "is": "a saddle", "energy_eV": -1.09, "lengths_Å": {"In129–N126": 3.67, "C130–H127": 1.09, "In129–C130": 3.98, "N126–H127": 2.75}, "angles_deg": {"C130–In129–N126": 60, "H127–N126–In129": 61, "In129–C130–H127": 48, "N126–H127–C130": 168}, "imaginary_wavenumber_per_cm": 401, "bonded_neighbours_Å": {"N126": "H128 1.01, Al6 1.86, Al10 1.89", "H127": "C130 1.09", "In129": "H121 1.84, H119 1.93, C134 2.13, C138 2.38", "C130": "H131 1.09, H132 1.09, H133 1.09, H127 1.09"}, "bader_charges_e": {"N126": -1.95, "H127": 0.0, "In129": 1.31, "C130": 0.0}, "gap_eV": {"r²SCAN+rVV10": 3.05, "HSE06-D3(BJ)": 3.87}, "dipole_e_Å": 0.82, "other_bonds_since_the_reactants": "Al5–C138, H119–In129 and H121–In129 formed"}, {"state": "the path's end", "is": "a minimum", "energy_eV": -2.41, "lengths_Å": {"In129–N126": 2.16, "C130–H127": 1.09, "In129–C130": 3.55, "N126–H127": 2.87}, "bonded_neighbours_Å": {"N126": "H128 1.02, Al6 1.95, Al10 2.07, In129 2.16", "H127": "C130 1.09", "In129": "H121 1.83, H119 2.07, C134 2.13, N126 2.16", "C130": "H131 1.09, H132 1.09, H133 1.09, H127 1.09"}, "bader_charges_e": {"N126": -1.8, "H127": -0.02, "In129": 1.35, "C130": 0.0}, "gap_eV": {"r²SCAN+rVV10": 3.98, "HSE06-D3(BJ)": 4.8}, "dipole_e_Å": 0.7, "other_bonds_since_the_reactants": "Al5–C138, H119–In129 and H121–In129 formed, and In129–C138 parted"}, {"state": "the surface after the step", "is": "a minimum", "lengths_Å": {"In129–N126": 2.16}, "bonded_neighbours_Å": {"N126": "H128 1.02, Al6 1.95, Al10 2.07, In129 2.16", "In129": "H121 1.83, H119 2.05, C134 2.13, N126 2.16"}, "bader_charges_e": {"N126": -1.8, "In129": 1.34}, "gap_eV": {"r²SCAN+rVV10": 3.94, "HSE06-D3(BJ)": 4.76}, "band_edges_from_the_vacuum_eV": {"r²SCAN+rVV10": {"highest_filled": -6.48, "lowest_empty": -2.54}, "HSE06-D3(BJ)": {"highest_filled": -7.03, "lowest_empty": -2.27}}, "dipole_e_Å": 0.66, "other_bonds_since_the_reactants": "Al5–C138, H119–In129 and H121–In129 formed, and In129–C138 parted"}, {"state": "the leaving gas", "is": "a molecule of CH₄", "lengths_Å": {"C130–H127": 1.09}, "bonded_neighbours_Å": {"H127": "C130 1.09", "C130": "H133 1.09, H127 1.09, H132 1.09, H131 1.09"}, "bader_charges_e": {"H127": -0.01, "C130": 0.02}, "homo_lumo_gap_eV": {"r²SCAN+rVV10": 9.74, "HSE06-D3(BJ)": 10.18}}]}, "structures": {"about": "Positions in Å of the reacting groups and the atoms that hold them, with the vacuum along +z. The slab is periodic in its plane, so two bonded atoms may be printed a cell apart. The minima and saddles are r²SCAN+rVV10's.", "the path's start": "Al5 8.98 3.09 16.14; Al6 3.54 3.28 16.06; Al10 3.56 6.05 16.06; H119 6.14 1.64 17.73; H121 6.28 4.71 17.65; N126 3.39 4.65 17.53; H127 4.21 4.65 18.13; H128 2.57 4.65 18.14; In129 6.89 4.44 19.51; C130 7.78 6.18 20.38; H131 8.38 6.70 19.64; H132 6.99 6.82 20.75; H133 8.41 5.86 21.22; C134 5.56 2.91 20.24; H135 6.10 1.96 20.25; H136 5.25 3.17 21.25; H137 4.69 2.80 19.60; C138 8.85 3.18 18.13; H139 9.64 2.70 18.71; H140 7.90 2.66 18.37; H141 8.89 4.26 18.34", "saddle 1": "Al5 8.98 3.10 15.71; Al6 3.54 3.34 16.14; Al10 3.55 6.02 16.12; H119 6.41 1.69 17.72; H121 6.19 4.42 17.59; N126 3.38 4.70 17.52; H127 4.20 4.86 18.58; H128 2.53 4.69 18.09; In129 5.79 3.31 19.29; C130 4.67 5.39 19.80; H131 4.92 6.37 19.38; H132 3.68 5.44 20.27; H133 5.38 5.28 20.64; C134 4.15 1.91 19.41; H135 4.55 0.90 19.57; H136 3.47 2.16 20.22; H137 3.56 1.90 18.49; C138 7.83 3.47 19.95; H139 7.90 3.47 21.04; H140 8.40 2.62 19.57; H141 8.26 4.40 19.58", "saddle 2": "Al5 9.04 3.10 16.05; Al6 3.52 3.33 16.13; Al10 3.55 5.99 16.16; H119 6.07 1.84 17.73; H121 6.24 4.66 17.62; N126 3.38 4.63 17.45; H127 4.57 5.99 19.52; H128 2.77 4.63 18.26; In129 6.51 3.33 18.88; C130 4.93 6.71 20.26; H131 4.65 7.71 19.93; H132 4.49 6.50 21.23; H133 6.02 6.66 20.32; C134 5.63 3.26 20.82; H135 5.79 2.28 21.25; H136 6.09 4.03 21.44; H137 4.57 3.46 20.71; C138 8.75 3.12 18.12; H139 9.58 3.04 18.81; H140 8.26 2.17 17.91; H141 8.45 4.15 17.90", "the path's end": "Al5 8.98 3.09 16.18; Al6 3.52 3.28 16.02; Al10 3.58 6.00 16.11; H119 5.84 2.16 17.70; H121 6.42 4.80 17.56; N126 3.51 4.50 17.53; H127 3.74 6.50 19.58; H128 2.70 4.47 18.17; In129 5.25 3.90 18.65; C130 4.47 6.99 20.22; H131 4.40 8.06 20.05; H132 4.27 6.75 21.26; H133 5.48 6.67 19.95; C134 5.54 3.55 20.73; H135 5.85 2.51 20.87; H136 6.33 4.21 21.08; H137 4.62 3.75 21.26; C138 8.87 3.05 18.15; H139 9.82 2.71 18.57; H140 8.11 2.37 18.54; H141 8.68 4.05 18.57"}, "notes_on_the_results": {"doubts": ["As relaxed, the surface differs from the surface as it was built and described: it has gained 1 Al–N bond.", "Off the path, the search met a minimum at -2.30 eV in r²SCAN+rVV10, in which bonds have already changed (Al1–C134 and H123–In129 formed, and In129–C134 parted). So there may be an easier way, and no value counts from it.", "By the path's start, Al5–C138 and H121–In129 formed, and In129–C138 parted too. The equation doesn't show that, and the energies include it.", "By the path's end, H119–In129 formed too. The equation doesn't show that, and the energies include it.", "Another proposed path, which might be lower, came to nothing in DFT. It reacted in another way first."]}, "run_times": ["relaxations with the learned potential PET-MAD and D3(BJ) (128 atoms): 161 s on 8 vCPUs (AMD EPYC).", "search for the step's paths with the learned potential PET-MAD and D3(BJ), 2 runs (141 atoms): 4,724 to 11,315 s each on 16 vCPUs (AMD EPYC).", "r²SCAN+rVV10 relaxation in our DFT code, with the learned potential PET-MAD choosing the steps, 8 runs (128 to 141 atoms): 88 to 354 s each on 16 vCPUs (AMD EPYC, Intel Xeon).", "r²SCAN+rVV10 single point in our DFT code, with a search for lower electronic states, 13 runs (128 to 141 atoms): 96 to 323 s each on 16 vCPUs (AMD EPYC, Intel Xeon).", "r²SCAN+rVV10 relaxation of a molecule in our DFT code, with the learned potential PET-MAD choosing the steps, 3 runs (5 to 13 atoms): 29 to 51 s each on 8 vCPUs (AMD EPYC, Intel Xeon).", "r²SCAN+rVV10 single point of a molecule in our DFT code, with a search for lower electronic states, 3 runs (5 to 13 atoms): 22 to 43 s each on 8 vCPUs (AMD EPYC, AMD EPYC 9755, Intel Xeon).", "r²SCAN+rVV10 search for saddles and their ends in our DFT code, with the learned potential PET-MAD choosing the steps, 2 runs (141 atoms): 10,202 to 18,140 s each on 16 vCPUs (AMD EPYC 9755, Intel Xeon).", "search for the lowest product with the learned potential PET-MAD and D3(BJ) (141 atoms): 359 s on 16 vCPUs (Intel Xeon).", "rev-vdW-DF2 single point of a molecule in our DFT code, with a search for lower electronic states, 3 runs (5 to 13 atoms): 19 to 31 s each on 8 vCPUs (AMD EPYC, Intel Xeon).", "RPBE single point of a molecule in our DFT code, with a search for lower electronic states, 3 runs (5 to 13 atoms): 12 to 15 s each on 8 vCPUs (AMD EPYC, Intel Xeon).", "HSE06-D3(BJ) single point of a molecule in our DFT code, with a search for lower electronic states, 3 runs (5 to 13 atoms): 27 to 34 s each on 8 vCPUs (AMD EPYC, Intel Xeon).", "ωB97M-V single point of a molecule in our DFT code, with a search for lower electronic states, 3 runs (5 to 13 atoms): 97 to 111 s each on 8 vCPUs (AMD EPYC, Intel Xeon).", "rev-vdW-DF2 single point in our DFT code, with a search for lower electronic states, 4 runs (128 to 141 atoms): 67 to 135 s each on 16 vCPUs (AMD EPYC, Intel Xeon, Intel Xeon 6975P-C).", "RPBE single point in our DFT code, with a search for lower electronic states, 4 runs (128 to 141 atoms): 90 to 132 s each on 16 vCPUs (AMD EPYC, Intel Xeon).", "HSE06-D3(BJ) single point in our DFT code, with a search for lower electronic states, 2 runs (128 to 136 atoms): 388 to 574 s each on 16 vCPUs (AMD EPYC).", "ωB97M-V single point in our DFT code, with a search for lower electronic states, 2 runs (128 to 136 atoms): 1,933 to 3,047 s each on 16 vCPUs (AMD EPYC, Intel Xeon).", "r²SCAN+rVV10 force constants by finite differences in our DFT code, 8 runs (128 to 141 atoms): 318 to 2,548 s each on 16 vCPUs (AMD EPYC, Intel Xeon).", "r²SCAN+rVV10 force constants by finite differences in our DFT code, 3 runs (5 to 13 atoms): 162 to 249 s each on 8 vCPUs (AMD EPYC, AMD EPYC 9755, Intel Xeon).", "HSE06-D3(BJ) single point in our DFT code, with a search for lower electronic states, 2 runs (136 to 141 atoms): 21 to 23 s each on one H100.", "ωB97M-V single point in our DFT code, with a search for lower electronic states, 2 runs (136 to 141 atoms): 54 to 60 s each on one H100.", "rev-vdW-DF2 single points on 5 structures in our DFT code, with a search for lower electronic states (141 atoms): 693 s on 16 vCPUs (Intel Xeon).", "RPBE single points on 5 structures in our DFT code, with a search for lower electronic states (141 atoms): 330 s on 16 vCPUs (AMD EPYC).", "HSE06-D3(BJ) single points on 5 structures in our DFT code, with a search for lower electronic states (141 atoms): 110 s on one H100.", "ωB97M-V single points on 5 structures in our DFT code, with a search for lower electronic states (141 atoms): 258 s on one H100."]}